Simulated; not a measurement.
{"formula": "Ce3CrN6", "space_group": "Cmc2_1", "property": "effective masses", "method": {"name": "r²SCAN without spin–orbit coupling or phonons, as the bare bands' conductivity masses, averaged over each edge's carriers at 300 K", "program": "The DFT code and BoltzTraP2 26.3.1"}, "notes": ["A carrier's mass is the harmonic mean over directions.", "The distance to the next band is the least at one k-point, among the states within 0.1 eV of the edge.", "A density-of-states mass gives the effective density of states at 300 K, and can lie under the conductivity mass where a band isn't parabolic.", "Values are capped at 50 mₑ. A heavier mass is only rough, and the interpolation's noise can make it far too light.", "Coordinates of k are in the reciprocal axes of the conventional cell.", "The remaining notes are on the crystal's structure and ground state.", "The gap in r²SCAN is typically 20 to 30% too narrow, by our tests."], "caution": "Some of these results are doubtful; see the notes after them.", "structure": {"cell": {"a": 9.1, "b": 11.562, "c": 5.462}, "sites": [["Ce", "4a", 0, 0.1046, 0], ["Ce", "8b", 0.1992, 0.3942, 0.0241], ["Cr", "4a", 0, 0.3047, 0.5791], ["N", "4a", 0, 0.2914, 0.2591], ["N", "4a", 0, 0.4427, 0.6923], ["N", "8b", 0.1469, 0.2416, 0.7279], ["N", "8b", 0.1599, 0.0083, 0.269]], "relaxed_in": "r²SCAN", "starting_structure": "a calculated one from the Alexandria database"}, "values": {"electron_mass_mₑ": "over 50", "electron_masses_by_direction_mₑ": {"along c": 47, "along a": "over 50", "along b": "over 50"}, "electron_density_of_states_mass_mₑ": 38, "effective_density_of_conduction_states_at_300_K_per_cm3": 5.9e+21, "conduction_bottom_at": "near k = (0, 0.56, 0)", "distance_to_the_next_conduction_band_eV": 0.0, "hole_mass_mₑ": 2.7, "hole_masses_by_direction_mₑ": {"along c": 1.2, "along b": 5.4, "along a": 9.0}, "hole_density_of_states_mass_mₑ": 4.6, "effective_density_of_valence_states_at_300_K_per_cm3": 2.5e+20, "valence_top_at": "near k = (0.68, 0, 0)", "distance_to_the_next_valence_band_eV": 0.0}, "ground_state": {"method": "r²SCAN", "program": "dft", "energy_above_hull_meV_per_atom": 0, "magnetic_order": "none"}, "notes_on_the_results": {"notes": ["Electrons, whose edge lies at a point near k = (0, 0.56, 0): 47.0 mₑ along c, 58 along a and 63 along b, with a harmonic mean of 55. Their density-of-states mass, with all bands and valleys, is 37.9 mₑ. At the edge's own wavevector, the next band lies 0.02 eV higher. Among the states within 0.1 eV of the edge, that vertical distance falls to zero.", "HSE06 puts the conduction bottom at zone-boundary point k = (0, 1, 0), so the electrons' masses may differ from these.", "The conduction band may be cerium's 4f, which r²SCAN misplaces."], "on_the_method": {"known_error": "We have no test on bands as narrow as its electrons', whose masses depend strongly on the functional, and whose real carriers often hop as small polarons."}}, "run_times": {"this_property": ["r²SCAN single point with band energies, 5 runs (20 atoms, 45 k-points): from 11 s (bands at 42 k-points) to 79 s (bands at 232 k-points) on 16 vCPUs, summing to 4.1 min.", "r²SCAN single point with band energies, 2 runs (20 atoms, 45 k-points): 23 s (bands at 2 k-points) and 64 s (bands at 12 k-points) on 4 vCPUs (Intel Xeon).", "BoltzTraP2, band interpolation and Boltzmann transport (20 atoms, 32 bands, 519 irreducible k-points): 37 s on 4 vCPUs (AMD EPYC).", "Together these used 74 vCPU-minutes."]}}